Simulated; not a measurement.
{"formula": "Cs2Y2ZrS6", "space_group": "C2/m", "property": "electric field gradients and quadrupole couplings", "method": {"name": "r²SCAN+rVV10", "program": "dft", "known_error": "In our tests on 74 crystals, 83 quadrupole couplings of various elements lay typically 10% from the measured ones, and within 25% four times in five, though small ones can be far off."}, "notes": ["The gradients are for atoms at rest. Vzz is the tensor's principal value of largest size. A coupling is the size of eQVzz/h, for the isotope's tabulated quadrupole moment Q (Stone, IAEA, INDC(NDS)-0833, 2021). A site's number counts its element's sites in the structure's order.", "The remaining notes are on the crystal's structure and ground state.", "The gap in r²SCAN+rVV10 is typically 20 to 30% too narrow, by our tests."], "caution": "Some of these results are doubtful; see the notes after them.", "values": {"sites": {"Cs": {"Vzz_1e21_V_per_m2": -14.1, "asymmetry": 0.07, "isotope": "133Cs", "quadrupole_coupling_size_MHz": 1.17, "highest_NQR_line_MHz": 0.25}, "Y": {"Vzz_1e21_V_per_m2": 2.04, "asymmetry": 0.11}, "Zr": {"Vzz_1e21_V_per_m2": -0.6, "asymmetry": 0.91, "isotope": "91Zr", "quadrupole_coupling_size_MHz": 2.56, "highest_NQR_line_MHz": 0.687}, "S1": {"Vzz_1e21_V_per_m2": 1.02, "asymmetry": 0.03, "Vzz_axis": "towards a neighbouring Zr", "isotope": "33S", "quadrupole_coupling_size_MHz": 1.72, "highest_NQR_line_MHz": 0.859}, "S2": {"Vzz_1e21_V_per_m2": 1.06, "asymmetry": 0.03, "Vzz_axis": "towards a neighbouring Zr", "isotope": "33S", "quadrupole_coupling_size_MHz": 1.78, "highest_NQR_line_MHz": 0.891}}}, "structure": {"cell": {"a": 6.801, "b": 11.728, "c": 8.485, "beta": 105.97}, "sites": [["Cs", "4g", 0, 0.1694, 0], ["Y", "4h", 0, 0.3333, 0.5], ["Zr", "2c", 0, 0, 0.5], ["S", "4i", 0.2556, 0, 0.3226], ["S", "8j", 0.2203, 0.1583, 0.6784]], "relaxed_in": "r²SCAN+rVV10", "starting_structure": "a calculated one from the Alexandria database"}, "ground_state": {"method": "r²SCAN+rVV10", "program": "dft", "energy_above_hull_meV_per_atom": 0, "magnetic_order": "none"}, "notes_on_the_results": {"notes": ["By Löwdin's projections, S1's p orbital along the axis of Vzz holds 1.59 electrons, and the two across it 1.60 each on average; S2's p orbital along the axis of Vzz holds 1.57 electrons, and the two across it 1.61 each on average. These counts move charge from anions to cations, so they compare only between sites with like neighbours, and to about 0.03 electron. In our tests an imbalance of under 0.2 electron followed the gradient poorly.", "Where the asymmetry is near 1, Vzz's sign and axis say little."]}, "run_times": {"this_property": ["r²SCAN+rVV10 single point with electric field gradients (11 atoms, 135 k-points): 11 s on 16 vCPUs (Intel Xeon).", "r²SCAN+rVV10 single point (11 atoms, 135 k-points): 19 s on 16 vCPUs (Intel Xeon).", "Together these used 8.0 vCPU-minutes."]}}